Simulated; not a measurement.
{"formula": "InPS4", "space_group": "I-4", "property": "relaxed structure and ground state", "method": {"name": "vdW-DF-cx", "program": "VASP 6.6.1", "in_general": "The crystal is relaxed with density functional theory in VASP, a plane-wave PAW code, using vdW-DF-cx, a nonlocal van der Waals functional, with spin. DFT starts from a learned potential's guess (PET-MAD or PET-OMat) where that lies near the starting structure, and from the starting structure too where the guess goes far. A few collinear magnetic orders are tried wherever a moment survives, and the relaxation keeps the starting symmetry unless such an order lowers it. All this is at 0 K, for perfectly ordered crystals, without zero-point energy, spin–orbit coupling or a Hubbard U. VASP gives the energies, forces and stresses, and our own optimiser moves the atoms and the cell, with the stress corrected for the finite cutoff."}, "values": {"volume_Å3_per_atom": 23.77, "density_g_per_cm3": 3.19, "formation_energy_eV_per_atom": -0.385, "band_gap_eV": 2.24, "least_direct_gap_eV": 2.39, "magnetic_order": "none"}, "structure": {"cell": {"a": 5.623, "c": 9.02}, "sites": [["In", "2a", 0, 0, 0], ["P", "2c", 0, 0.5, 0.25], ["S", "8g", 0.1933, 0.2548, 0.3697]], "relaxed_in": "vdW-DF-cx", "starting_structure": "a measured one from the Crystallography Open Database", "before_relaxation": {"space_group": "I-4", "cell": {"a": 5.623, "c": 9.058}, "sites": [["In", "2a", 0, 0, 0], ["P", "2c", 0, 0.5, 0.25], ["S", "8g", 0.1943, 0.2611, 0.3698]]}}, "measured": ["Measured at an unlisted temperature: a = 5.623 Å and c = 9.058 Å (Diehl and Carpentier, Acta Crystallographica B 34, 1097, 1978; COD 2106498). The relaxed volume is 0.4% smaller. In the measured cell, the relaxed fractional coordinates put every atom within 0.04 Å of its measured place."], "notes_on_the_results": {"notes": ["Relaxed InPS₄: space group I-4, 6 atoms in the primitive cell, 23.77 Å³ per atom, 3.19 g/cm³", "Neighbours: In has 4 S at 2.50 Å [InS₄ tetrahedron, angles 103 to 124°]. P has 4 S at 2.06 Å. S has 1 P at 2.06 Å and 1 In at 2.50 Å (P–S–In 104°).", "Formation energy: −0.385 eV per atom, from tetragonal In (space group I4/mmm), black P (space group Cmce; measured enthalpies start from red P or else from white P, which lies higher) and orthorhombic S₈ (space group Fddd).", "Magnetism: no moments survive from a start with parallel spins.", "Band gap (vdW-DF-cx): 2.24 eV, indirect, from the zone-boundary point k = (0.5, 0.5, 0) to Γ. The least direct gap is 2.39 eV, at the zone-boundary point k = (0.5, 0.5, 0). Here k is in the reciprocal axes of the conventional cell."]}, "run_times": {"this_calculation": ["VASP, vdW-DF-cx single point, 2 runs (6 atoms): 24 s (32 k-points, spin-polarised, light settings) and 37 s (128 k-points) on 16 vCPUs (AMD EPYC).", "The learned potential PET-OMat, finite-difference Hessian to precondition DFT's relaxation (6 atoms): 12 s on 4 vCPUs (Intel Xeon).", "VASP, vdW-DF-cx relaxation (6 atoms, 32 k-points, 4 steps): 66 s on 16 vCPUs (AMD EPYC).", "VASP, vdW-DF-cx single point with band energies (6 atoms, 4×4×4 k-mesh, bands at 88 k-points): 56 s on 16 vCPUs (Intel Xeon).", "Together these used 50 vCPU-minutes."]}}